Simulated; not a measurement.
{"fragment": "SiHCH2CHCH2", "formula": "SiC3H6", "face": "NiSi₂(111)", "about": "Part of a network of reactions for the thermal atomic layer deposition of NiSi2 on itself. The slab was cut from the crystal at rev-vdW-DF2's lattice (a = 5.437 Å), and is 10.9 Å thick, with its lowest 50% of atoms held and Si outermost. In rev-vdW-DF2 it had the lowest surface energy of 18 endings of 9 low-index faces that aren't polar, each in its smallest cell, at chemical potentials midway between those of the film's equilibria with its two neighbouring solids. In rev-vdW-DF2's tests of this slab with Cl, CO and an adatom, a finer k-mesh than the energies' moved an energy of adsorption by up to 0.02 eV (2.5%), a wider cell (where the site was the same) by 0.009 eV (1.1%), and more held layers by 0.01 eV (1.2%), where the percentages are of those energies' mean size.", "method": "Plane-wave PAW DFT. rev-vdW-DF2 made the structures and vibrations, from starts that learned potentials proposed, and r²SCAN+rVV10, optB88-vdW and RPBE are single points on those structures. optB88-vdW is close kin to rev-vdW-DF2, so their agreement shows little, and RPBE has no dispersion, so it binds large fragments too weakly. A star marks what is adsorbed. Each fragment is alone in its cell on a clean face, where a film that grows is crowded and rough. Energies are electronic, with no zero-point energy unless they say so. The slab is Ni36Si72, with its lowest 54 atoms held, in a cell of 1.15 nm² by 27.5 Å, with a dipole correction. Its k-mesh is 2×2 shifted for structures and 3×3 shifted for energies, which are extrapolated from a Gaussian smearing of 0.2 eV. Each energy had a search for lower electronic states. rev-vdW-DF2's also tested for a magnet, and the other methods have spin only where it found one. Free molecules and solids were relaxed in rev-vdW-DF2 too, in cells and meshes of their own, and each method has one cutoff for them and the slab. Atoms count as bonded within 1.22 times the sum of their covalent radii plus 0.1 Å, and hollows of different stacking aren't told apart. Wavenumbers are with the slab held still, so by the reduced mass the stretch of a bond to one of its atoms is too low, by up to about half where that atom is much the lighter.", "search": "The learned potential PET-MAD relaxed 112 starts, which were made by docking it at random sites. It then tried 64 changes to the lowest. Another learned potential relaxed 144 more starts. DFT relaxed 3 of the proposed structures.", "known_errors": ["Against 9 binding energies of H, O and small molecules on Ru, Rh and Ir, derived from measurements, the mean absolute error was 0.33 eV (29% of the mean size) in rev-vdW-DF2, 0.49 (43%) in r²SCAN+rVV10, 0.33 (29%) in optB88-vdW and 0.29 (25%) in RPBE. In rev-vdW-DF2, all of them were too strong. RPBE's error is mostly that of NH₃ and two alkanes, which it binds too weakly or not at all. In rev-vdW-DF2, 7 differences between them of over 0.2 eV (0.61 on average) were 25% off, and 100% had the right sign. So rev-vdW-DF2 missed our pass mark (0.2 eV and 25%, with differences under 50% off and 85% right in sign). Trends between faces are barely tested. No measured case had a halogen, a precursor or a large ligand, or was on Mo or a compound.", "A random 75 early fragments were searched again, about three times as hard and from another seed. In rev-vdW-DF2 that found a state over 0.1 eV lower (3% of a mean formation energy) in 6 of them, by at most 0.8 eV. The larger ones among them had had about 50 to 65 starts on PET-MAD, where later ones have 112."], "first_starts_that_became_something_else_on_PET-MAD": {"cyclo[CH(CH2)CH2SiH]*": 13, "SiCH2CHCH2* + H*": 2, "CH2CHCH2* + SiH*": 1, "[CH2]1[CH]2[CH2][SiH]12*": 1}, "formation_energy_eV": {"reaction": "3 CH4(g) + SiH4(g) → SiHCH2CHCH2* + 5 H2(g)", "rev-vdW-DF2": 1.69, "r²SCAN+rVV10": 1.85, "optB88-vdW": 1.73, "RPBE": 2.95, "range": "1.26 eV, 61% of their mean size (0.16 eV without RPBE)", "signs": "agree"}, "in_rev-vdW-DF2": {"bonded": "C to 1 Si (×2); Si to 1 Ni and 2 Si", "bonds_to_the_slab_Å": {"C1–Si(s)": [1.98], "C4–Si(s)": [1.97], "Si9–Ni(s)": [2.38], "Si9–Si(s)": [2.4, 2.56]}, "own_bonds_Å": {"C1–C4": 1.57, "C4–C6": 1.54, "C6–Si9": 1.9, "Si9–H10": 1.5}, "bader_charge_e": -0.89, "bader_charges_e": {"C1": -0.59, "C4": -0.54, "C6": -0.66, "Si9": 1.44}, "work_function_eV": {"clean": 4.74, "with_it": 4.28}, "d_band_centre_of_the_bonded_atoms_when_clean_eV": -2.67, "largest_move_of_a_slab_atom_Å": 0.29, "poses_and_their_eV_above_it_on_the_structures_mesh": [["C to 1 Si (×2); Si to 1 Ni and 2 Si", 0.0], ["C to 1 Si (×2); Si to 1 Ni and 2 Si", 0.29], ["C to 1 Si (×2); Si to 1 Ni and 2 Si", 0.36]], "structure_Å": "C1 0.00 0.00 1.82; H2 0.45 -0.73 2.51; H3 -1.00 0.25 2.22; C4 0.90 1.29 1.80; H5 1.87 1.03 2.26; C6 0.27 2.47 2.58; H7 -0.19 2.14 3.53; H8 1.06 3.20 2.84; Si9 -1.02 3.39 1.53; H10 -2.01 4.18 2.33; Si(s) -0.35 -0.98 0.14; Si(s) 1.42 1.94 0.02; Ni(s) -0.45 3.21 -0.77; Si(s) -2.44 2.11 0.07; Si(s) -0.44 5.43 0.09"}, "run_times": ["a search for a fragment's poses with the learned potential PET-MAD (118 atoms): 1,022 s on 16 vCPUs (AMD EPYC).", "relaxations with a learned potential, and not DFT (118 atoms): 27 s on one shared H100.", "rev-vdW-DF2 relaxation of a slab, 4 runs (108 to 118 atoms): 33 to 167 s each on 16 vCPUs (AMD EPYC).", "rev-vdW-DF2 single point on a slab, with a search for lower electronic states, 3 runs (108 to 118 atoms): 26 to 388 s each on 16 vCPUs (AMD EPYC).", "r²SCAN+rVV10 single point on a slab, with a search for lower electronic states, 2 runs (108 to 118 atoms): 128 to 254 s each on 16 vCPUs (AMD EPYC).", "optB88-vdW single point on a slab, with a search for lower electronic states, 2 runs (108 to 118 atoms): 47 to 91 s each on 16 vCPUs (AMD EPYC).", "RPBE single point on a slab, with a search for lower electronic states, 2 runs (108 to 118 atoms): 45 to 50 s each on 16 vCPUs (AMD EPYC).", "rev-vdW-DF2 force constants of an adsorbate by finite differences in the DFT code, 2 runs (118 atoms): 476 to 738 s each on 16 vCPUs (AMD EPYC)."]}